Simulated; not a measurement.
{"material": "amorphous Ti₁₃Te₈₇ oxide", "nominal_atomic_percent": {"O": 66.67, "Te": 29.0, "Ti": 4.33}, "how_its_cells_were_made": "The learned potential PET-MAD-S 1.6 cooled 6 melts of about 100 atoms (starting temperature 2700 to 3300 K) at 59 to 72 K/ps, with its pressure corrected to DFT's, to 45% of their starting temperature, and then to 300 K in a few ps. VASP, in r²SCAN+rVV10 without spin, then relaxed each glass's atoms and volume at 0 K. Springs kept the hot anions from pairing. So fast a quench leaves more disorder than a real glass has, and the composition may really crystallise or unmix.", "cell": "Number 2 of 6. One cell's values scatter about the glass's.", "atoms_in_the_cell": {"O": 68, "Te": 29, "Ti": 5}, "structure": {"method": "A learned potential's quench, last relaxed in r²SCAN+rVV10 by our DFT code.", "cubic_cell_side_angstrom": 11.666, "positions_angstrom": {"O": [[4.45, 10.56, 11.12], [1.26, 7.77, 7.36], [6.17, 7.0, 6.83], [9.89, 0.18, 4.58], [9.27, 5.22, 10.68], [8.91, 10.82, 6.79], [1.15, 2.68, 1.9], [2.92, 0.43, 1.51], [5.55, 3.35, 4.74], [3.07, 9.61, 2.79], [1.0, 3.53, 4.99], [8.37, 4.98, 3.63], [0.66, 6.64, 0.48], [5.17, 0.85, 3.25], [3.58, 3.11, 2.82], [7.14, 4.11, 11.56], [9.98, 6.47, 1.7], [7.15, 11.37, 4.72], [1.14, 5.35, 2.85], [4.98, 8.5, 0.97], [10.73, 6.17, 6.87], [2.18, 4.86, 7.18], [1.63, 1.78, 11.02], [10.82, 9.74, 8.15], [6.87, 10.85, 1.09], [2.65, 4.75, 0.79], [11.06, 8.76, 5.63], [8.24, 2.35, 4.59], [9.66, 9.02, 10.27], [5.43, 1.14, 0.52], [3.15, 5.23, 4.59], [8.07, 1.94, 1.0], [3.9, 7.06, 8.13], [10.51, 3.24, 3.43], [10.97, 0.87, 2.2], [4.78, 4.71, 6.82], [5.61, 7.88, 3.48], [1.06, 10.62, 4.45], [7.92, 2.36, 9.05], [2.53, 6.14, 10.12], [10.65, 6.53, 4.07], [0.03, 6.09, 9.56], [2.29, 8.91, 0.03], [4.39, 10.58, 7.79], [9.26, 11.19, 0.31], [9.89, 2.62, 10.74], [11.43, 9.36, 0.47], [5.61, 1.01, 9.32], [5.11, 5.07, 2.59], [7.28, 6.6, 1.73], [10.02, 9.95, 2.56], [5.91, 5.04, 9.24], [6.87, 1.13, 6.83], [7.57, 4.41, 6.36], [5.2, 6.09, 0.01], [0.79, 8.23, 3.01], [0.93, 10.91, 10.14], [9.82, 0.28, 9.37], [8.34, 7.03, 5.38], [10.17, 4.04, 8.27], [1.63, 10.38, 7.08], [3.43, 6.95, 2.49], [0.03, 1.8, 9.03], [2.61, 9.17, 9.24], [8.37, 8.32, 7.89], [3.93, 1.73, 7.44], [9.58, 1.81, 6.88], [4.71, 9.99, 4.8]], "Te": [[9.01, 10.23, 8.72], [2.89, 8.84, 7.4], [5.34, 0.1, 5.02], [6.3, 2.4, 8.09], [6.78, 5.81, 10.68], [9.51, 9.3, 0.52], [1.22, 5.21, 11.09], [7.4, 8.35, 6.3], [10.01, 5.82, 8.83], [4.09, 8.69, 10.98], [9.04, 3.75, 0.3], [0.31, 2.11, 3.56], [9.35, 0.07, 2.76], [1.15, 10.06, 2.7], [8.85, 6.86, 3.24], [2.74, 2.21, 0.85], [11.51, 10.46, 6.41], [0.8, 9.02, 10.39], [2.75, 3.76, 5.7], [5.51, 3.16, 2.9], [11.53, 0.85, 10.64], [3.85, 8.3, 3.97], [0.28, 7.01, 5.79], [3.68, 5.28, 8.53], [3.82, 0.42, 8.75], [6.1, 5.36, 5.63], [9.2, 3.87, 5.03], [4.85, 11.19, 1.42], [7.35, 0.6, 11.55]], "Ti": [[8.5, 0.69, 5.84], [9.82, 2.25, 8.63], [0.09, 6.65, 2.33], [2.98, 5.15, 2.61], [5.54, 6.79, 1.79]]}}, "density": {"method": "The volume that VASP's r²SCAN+rVV10 gave after the learned potential's quench.", "known_error": "It was 4% from the measured density (root mean square) in 45 oxide glasses and dense films.", "g_per_cm3": 5.26}, "thermal_conductivity": {"method": "Calculated by the harmonic theory of Allen and Feldman, in r²SCAN+rVV10 without spin, by our plane-wave PAW DFT code. That relaxed the cell's atoms again at its volume, to 0.003 eV/Å, and found its force constants by perturbation theory, at 500 eV and Γ. They were interpolated to 4×4×4 wavevectors, with the long-ranged forces of the Born charges. A mode's diffusivity sums its couplings to the others by the heat flux, and we gave that sum's delta function a Gaussian's standard deviation of 0.94 meV, which is four spacings of the lower half of the modes. The modes have Bose–Einstein statistics, and the structure is frozen at every temperature. Anharmonicity, the long free paths of sound waves, any electrons' heat and a film's interfaces are left out.", "known_error": "It usually reads low, and it failed its check on films. For about 55 bulk oxide glasses at room temperature, it gave a median 0.8 of the measured value, and 0.65 to 1.1 for eight in ten. About a quarter of those were measured as diffusivities, which we multiplied by our own heat capacities. For 19 oxide and nitride films the median was 0.8 too, but that range was 0.5 to 1.6, and it predicted the changes between one laboratory's films no better than assuming none. In–Zn and In–Ga–Zn oxides read 0.45 to 0.75, and no oxide of Hf or Zr could be checked. Other temperatures are nearly unchecked, and the cold values can be much lower still, as Si₃N₄'s was at 100 K.", "at_300_k_w_per_m_k": 0.564, "along_x_y_and_z_at_300_k_w_per_m_k": [0.57, 0.548, 0.573], "by_temperature_w_per_m_k": {"100 K": 0.31, "150 K": 0.408, "200 K": 0.478, "250 K": 0.528, "300 K": 0.564, "400 K": 0.61, "500 K": 0.636, "600 K": 0.652}}, "dielectric_response": {"method": "Perturbation theory in r²SCAN+rVV10 by our DFT code, on a shifted 2×2×2 mesh, with the ions' part from the harmonic modes at Γ. One soft mode can dominate that part in a cell.", "known_error": "These weren't themselves checked against measurements. In 356 oxide cells both constants were a median 2% above those of a method in VASP, whose static constant erred by about 25% against measured oxides. That one was 1.6 to 1.8 times too high for five of nine films with much La or Zr, and only 0.4 to 0.6 of the four highest measured constants, those of Nb₂O₅, SrTa₂O₆, LaLuO₃ and a bismuth borate.", "electronic_dielectric_constant": 4.63, "static_dielectric_constant": 29.8, "mean_born_charges_e": {"O": -2.3, "Te": 4.45, "Ti": 5.4}}, "run_times": ["r²SCAN+rVV10 relaxation, perturbation theory with a field and Allen–Feldman sums in our DFT code (102 atoms): 808 s on 16 vCPUs (AMD EPYC)."]}